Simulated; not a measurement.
{"formula": "C18H48Ge4Si", "space_group": "R3", "property": "electric field gradients and quadrupole couplings", "method": {"name": "r²SCAN+rVV10", "program": "dft", "known_error": "In our tests on 74 crystals, 83 quadrupole couplings of various elements lay typically 10% from the measured ones, and within 25% four times in five, though small ones can be far off."}, "notes": ["The gradients are for atoms at rest. Vzz is the tensor's principal value of largest size. A coupling is the size of eQVzz/h, for the isotope's tabulated quadrupole moment Q (Stone, IAEA, INDC(NDS)-0833, 2021). A site's number counts its element's sites in the structure's order.", "Our tests had no ²H. Where water or a CH₃, NH₃ or NH₄ group turns, a measured coupling is an average, and can be far smaller.", "The remaining notes are on the crystal's structure and ground state.", "In a crystal of molecules, the gap in r²SCAN+rVV10 was typically 35 to 45% narrower than by G₀W₀ in our tests."], "caution": "Some of these results are doubtful; see the notes after them.", "structure": {"cell": {"a": 14.343, "c": 10.739}, "sites": [["Ge", "3a", 0, 0, -0.0012], ["Ge", "9b", 0.0618, 0.8854, 0.09], ["Si", "3a", 0, 0, 0.776], ["C", "9b", 0.0216, 0.1362, 0.7238], ["C", "9b", 0.0323, 0.8686, 0.2694], ["C", "9b", 0.0511, 0.269, 0.0693], ["C", "9b", 0.0534, 0.1646, 0.587], ["C", "9b", 0.078, 0.6724, 0.689], ["C", "9b", 0.1879, 0.4435, 0.421], ["H", "9b", 0.0126, 0.7385, 0.9239], ["H", "9b", 0.0256, 0.6947, 0.0738], ["H", "9b", 0.039, 0.8707, 0.5641], ["H", "9b", 0.0454, 0.2853, 0.9712], ["H", "9b", 0.0542, 0.1118, 0.314], ["H", "9b", 0.063, 0.2436, 0.5653], ["H", "9b", 0.0766, 0.8331, 0.3115], ["H", "9b", 0.0886, 0.1957, 0.7811], ["H", "9b", 0.1015, 0.3455, 0.117], ["H", "9b", 0.1021, 0.4059, 0.7764], ["H", "9b", 0.1144, 0.008, 0.5241], ["H", "9b", 0.1083, 0.3769, 0.396], ["H", "9b", 0.1237, 0.7597, 0.7004], ["H", "9b", 0.1848, 0.1314, 0.2868], ["H", "9b", 0.2007, 0.4361, 0.52], ["H", "9b", 0.1848, 0.7526, 0.3695]], "relaxed_in": "r²SCAN+rVV10", "starting_structure": "a measured one from the Crystallography Open Database"}, "values": {"sites": {"Ge1": {"Vzz_1e21_V_per_m2": -4.3, "asymmetry": 0.0, "Vzz_axis": "along c (towards a neighbouring Si)", "isotope": "73Ge", "quadrupole_coupling_size_MHz": 20.4, "highest_NQR_line_MHz": 3.4}, "Ge2": {"Vzz_1e21_V_per_m2": 2.4, "asymmetry": 0.16, "Vzz_axis": "at 64° to its shortest bond (to C)", "isotope": "73Ge", "quadrupole_coupling_size_MHz": 11.4, "highest_NQR_line_MHz": 1.89}, "Si": {"Vzz_1e21_V_per_m2": 2.96, "asymmetry": 0.0}, "C1": {"Vzz_1e21_V_per_m2": -1.24, "asymmetry": 0.27}, "C2": {"Vzz_1e21_V_per_m2": -0.23, "asymmetry": 0.89}, "C3": {"Vzz_1e21_V_per_m2": -0.29, "asymmetry": 0.39}, "C4": {"Vzz_1e21_V_per_m2": 0.58, "asymmetry": 0.19}, "C5": {"Vzz_1e21_V_per_m2": -0.26, "asymmetry": 0.04}, "C6": {"Vzz_1e21_V_per_m2": 0.59, "asymmetry": 0.26}, "H1": {"Vzz_1e21_V_per_m2": 2.9, "asymmetry": 0.02, "isotope": "2H", "quadrupole_coupling_size_MHz": 0.2, "highest_NQR_line_MHz": 0.151}, "H2": {"Vzz_1e21_V_per_m2": 2.86, "asymmetry": 0.02, "isotope": "2H", "quadrupole_coupling_size_MHz": 0.198, "highest_NQR_line_MHz": 0.15}, "H3": {"Vzz_1e21_V_per_m2": 2.83, "asymmetry": 0.02, "isotope": "2H", "quadrupole_coupling_size_MHz": 0.196, "highest_NQR_line_MHz": 0.148}, "H4": {"Vzz_1e21_V_per_m2": 2.88, "asymmetry": 0.03, "isotope": "2H", "quadrupole_coupling_size_MHz": 0.199, "highest_NQR_line_MHz": 0.151}, "H5": {"Vzz_1e21_V_per_m2": 2.91, "asymmetry": 0.03, "isotope": "2H", "quadrupole_coupling_size_MHz": 0.201, "highest_NQR_line_MHz": 0.153}, "H6": {"Vzz_1e21_V_per_m2": 2.76, "asymmetry": 0.02, "isotope": "2H", "quadrupole_coupling_size_MHz": 0.191, "highest_NQR_line_MHz": 0.144}, "H7": {"Vzz_1e21_V_per_m2": 2.88, "asymmetry": 0.02, "isotope": "2H", "quadrupole_coupling_size_MHz": 0.199, "highest_NQR_line_MHz": 0.15}, "H8": {"Vzz_1e21_V_per_m2": 2.71, "asymmetry": 0.04, "isotope": "2H", "quadrupole_coupling_size_MHz": 0.187, "highest_NQR_line_MHz": 0.142}, "H9": {"Vzz_1e21_V_per_m2": 2.85, "asymmetry": 0.02, "isotope": "2H", "quadrupole_coupling_size_MHz": 0.197, "highest_NQR_line_MHz": 0.149}, "H10": {"Vzz_1e21_V_per_m2": 2.89, "asymmetry": 0.02, "isotope": "2H", "quadrupole_coupling_size_MHz": 0.2, "highest_NQR_line_MHz": 0.151}, "H11": {"Vzz_1e21_V_per_m2": 2.8, "asymmetry": 0.03, "isotope": "2H", "quadrupole_coupling_size_MHz": 0.193, "highest_NQR_line_MHz": 0.146}, "H12": {"Vzz_1e21_V_per_m2": 2.75, "asymmetry": 0.02, "isotope": "2H", "quadrupole_coupling_size_MHz": 0.19, "highest_NQR_line_MHz": 0.144}, "H13": {"Vzz_1e21_V_per_m2": 2.89, "asymmetry": 0.03, "isotope": "2H", "quadrupole_coupling_size_MHz": 0.2, "highest_NQR_line_MHz": 0.151}, "H14": {"Vzz_1e21_V_per_m2": 2.88, "asymmetry": 0.03, "isotope": "2H", "quadrupole_coupling_size_MHz": 0.199, "highest_NQR_line_MHz": 0.15}, "H15": {"Vzz_1e21_V_per_m2": 2.8, "asymmetry": 0.02, "isotope": "2H", "quadrupole_coupling_size_MHz": 0.194, "highest_NQR_line_MHz": 0.146}, "H16": {"Vzz_1e21_V_per_m2": 2.78, "asymmetry": 0.03, "isotope": "2H", "quadrupole_coupling_size_MHz": 0.192, "highest_NQR_line_MHz": 0.146}}}, "ground_state": {"method": "r²SCAN+rVV10", "program": "dft", "energy_above_hull_meV_per_atom": 68, "magnetic_order": "none"}, "notes_on_the_results": {"notes": ["By Löwdin's projections, Ge1's p orbital along the axis of Vzz holds 1.02 electrons, and the two across it 0.98 each on average; Ge2's p orbital along the axis of Vzz holds 0.79 electrons, and the two across it 0.69 each on average. These counts move charge from anions to cations, so they compare only between sites with like neighbours, and to about 0.03 electron. In our tests an imbalance of under 0.2 electron followed the gradient poorly.", "Where the asymmetry is near 1, Vzz's sign and axis say little."]}, "run_times": {"this_property": ["r²SCAN+rVV10 single point with electric field gradients (71 atoms, 4×4×4 k-mesh): 22 s on 16 vCPUs (Intel Xeon).", "r²SCAN+rVV10 single point (71 atoms, 4×4×4 k-mesh): 26 s on 16 vCPUs (AMD EPYC).", "Together these used 13 vCPU-minutes."]}}